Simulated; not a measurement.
{"formula": "HgCdTe2", "space_group": "P3m1", "property": "piezoelectric response", "method": {"name": "r²SCAN+rVV10, from the Berry phases and stresses of strained cells, the Born charges and the vibrations at Γ, at 0 K, with the response to a field in r²SCAN", "program": "dft", "known_error": "In our tests of r²SCAN on three crystals like wurtzite, d₃₃ was 2 to 20% from the measured one, and a soft crystal's coefficients, or those whose electrons' and atoms' parts largely cancel, can be much further off."}, "notes": ["The coefficients are the independent ones of one domain, in Voigt's notation, with x along a and y in the plane of a and b. e is for a held strain, and d for a free crystal.", "The values leave out spin–orbit coupling.", "The remaining notes are on the crystal's structure and ground state.", "With spin–orbit coupling a gap in r²SCAN+rVV10 is usually too narrow, so it needn't be nearer the real one than the gap without."], "caution": "Some of these results are doubtful; see the notes after them.", "values": {"largest_longitudinal_e_C_per_m2": null, "largest_longitudinal_d_pC_per_N": null, "largest_shear_d_pC_per_N": null, "size_of_hydrostatic_d_pC_per_N": null, "largest_longitudinal_g_mV_m_per_N": null, "largest_thickness_coupling_k2_percent": null, "largest_shear_thickness_coupling_k2_percent": null, "largest_clamped_film_e31f_C_per_m2": null, "largest_harvesting_figure_GPa": null, "e_C_per_m2": null, "d_pC_per_N": null}, "structure": {"cell": {"a": 4.606, "c": 7.556}, "sites": [["Hg", "1a", 0, 0, 0], ["Cd", "1b", "1/3", "2/3", 0.4985], ["Te", "1a", 0, 0, 0.3747], ["Te", "1b", "1/3", "2/3", 0.8731]], "relaxed_in": "r²SCAN+rVV10", "starting_structure": "a calculated one from the Open Quantum Materials Database"}, "ground_state": {"method": "r²SCAN+rVV10", "program": "dft", "energy_above_hull_meV_per_atom": 9, "magnetic_order": "none"}, "notes_on_the_results": {"notes": ["The numbers that follow are only as calculated, and are too unsure to count as results. In r²SCAN+rVV10 the least direct gap is only 0.21 eV, which is too small for us to rely on the response to a field.", "Piezoelectric stress coefficients, with x along a and y in the plane of a and b: e₁₅ = −0.04, e₂₂ = −0.07, e₃₁ = −0.12 and e₃₃ = 0.09 C/m². Strain coefficients, for a free crystal, as calculated but too unsure to count: d₁₅ = −3.9, d₂₂ = −3.2, d₃₁ = −2.1 and d₃₃ = 3.0 pC/N.", "Elastic constants, with the atoms free and no field: C₁₁ = 60.9, C₁₂ = 36.9, C₁₃ = 29.1, C₃₃ = 72.7, C₄₄ = 10.6 and C₁₄ = 0.2 GPa.", "The longitudinal e is largest in size along (x, y, z) = (0.00, 0.93, 0.37), at −0.12 C/m². Of that, +0.28 comes from the electrons with the atoms held, and −0.40 from the atoms' shifts, to which the vibration at 144 cm⁻¹ (50% Cd and 50% Te, by kinetic energy) gives −0.35.", "A plate's most nearly longitudinal thickness vibration has a coupling k² of up to 0.2%, with the plate's normal along (x, y, z) = (0.00, 0.92, 0.40). Along it, the static permittivity with the cell held is 15.8, and the stiffness against stretching is 58 GPa. A shear thickness vibration's k² is up to 0.5%, with the normal along (x, y, z) = (0.00, 0.57, 0.82). Its motion is along (x, y, z) = (0.00, 0.88, −0.47), with an e of 0.11 C/m² in size and a stiffness at zero field of 17.1 GPa. The static permittivity along that normal is 15.1.", "In a film that its substrate holds in the plane, the transverse coefficient e₃₁,f, which is the charge on its faces for a stretch in the plane, is up to 0.16 C/m² in size, with the film's normal along (x, y, z) = (0.00, −0.08, 1.00). With that normal, e₃₁,f is −0.16 C/m² for a stretch along (x, y, z) = (1.00, 0.00, 0.00), against −0.15 for one across that. Of the −0.16, +0.71 comes from the electrons with the atoms held, and −0.87 from the atoms' shifts, to which the vibration at 125 cm⁻¹ (62% Te and 29% Cd, by kinetic energy) gives −0.66. The harvesting figure e₃₁,f²/ε is up to 0.2 GPa, with the normal along (x, y, z) = (0.00, −0.08, 1.00), where the film's relative permittivity is 14.6.", "In size, the largest longitudinal d is 4.3 pC/N, along (x, y, z) = (0.00, 0.94, 0.33). The largest voltage coefficient g of a plate with electrodes on its faces, which is d over the free crystal's permittivity, both along its normal, is 30.7 mV m/N, along (x, y, z) = (0.00, 0.94, 0.35). The largest shear coefficient of any cut is 7.4 pC/N in size, with the field along a, and the shear in a plane that contains the field. The hydrostatic coefficient, which is the polarisation that an equal pressure on all sides gives, is 1.3 pC/N in size. For a field along the polar axis, in whichever sense gives the larger result, the least of the three principal strain coefficients is −2.1 pC/N.", "The remaining notes are on the crystal's structure and ground state.", "In r²SCAN+rVV10, a gap as narrow as this crystal's is often half the real one, or less."]}, "run_times": {"this_property": ["r²SCAN+rVV10 finite-difference Γ-point phonons with their ground state (4 atoms, 320 k-points): 25 s on 16 vCPUs (AMD EPYC).", "r²SCAN DFPT permittivity and Born charges with their ground state (4 atoms, 320 k-points, 1,183-point k-mesh for the density and further k-points of its own for the field's response): 22 s on 16 vCPUs (AMD EPYC).", "r²SCAN+rVV10 single point with Berry-phase polarisation, 5 runs (4 atoms, 600 k-points): 36 to 79 s each on 4 vCPUs (AMD EPYC), summing to 5.2 min.", "Together these used 33 vCPU-minutes."]}}